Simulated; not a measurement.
{"formula": "Ag2ZnF5", "space_group": "Cc", "property": "relaxed structure and formation energy", "method": {"name": "r²SCAN", "program": "dft", "known_error": "On oxides and halides in our tests, it missed measured formation enthalpies by 0.07 eV per atom and volumes by 1% on average. Its competing phases and elements may have used any of our builds. Put on one zero, their energies agreed within 0.13 meV per atom in nine of ten, but about one magnetic run in fifty ended in another state."}, "notes": ["A learned potential took the relaxation's first steps, and DFT finished it. No distortion of lower symmetry was looked for, except any that an order of spins or orbitals brings, so the crystal may be unstable against one.", "The hull is built from a list of measured and predicted phases of these elements, in the same method. Most of those were relaxed by a learned potential and then loosely by DFT, which in a few left the potential's cell as it was.", "In our tests the cohesive energies of 22 transition metals missed by 0.4 eV per atom on average, and a compound carries its elements' errors in proportion.", "A label such as Ag1 counts that element's sites, in the structure's order.", "The formation energy is relative to fcc Ag, hcp Zn and F₂ molecules.", "Our list of phases has no other structure of this formula, so none was compared.", "r²SCAN can choose the wrong magnetic order, or give one to a crystal that really has none."], "caution": "Some of these results are doubtful; see the notes after them.", "values": {"formation_energy_eV_per_atom": -1.727, "energy_above_hull_meV_per_atom": 39, "cohesive_energy_eV_per_atom": 3.18, "band_gap_eV": 0.29, "gap_is_direct": false, "least_direct_gap_eV": 0.4, "density_g_per_cm3": 5.75, "volume_Å3_per_atom": 13.58, "magnetic_order": "ferromagnetic", "kind_of_order_is_decided_in_this_method": false, "net_moment_μB_per_formula_unit": 1.0, "dimensions_of_bonding": 3, "is_polar": true, "nearest_neighbours_Å": {"Zn–F": 1.94, "Ag–F": 2.08}, "neighbours": {"Ag1": "5 F (2 at 2.08 to 2.10 and 3 at 2.40 to 2.56 Å, the nearest two 176° apart) [2 more F at 2.97 to 3.00 Å]", "Ag2": "6 F at 2.18 to 2.59 Å [1 more F at 3.09 Å]", "Zn": "6 F (5 at 1.94 to 2.02 and 1 at 2.33 Å) [ZnF₆ octahedron, uneven bonds, angles 80 to 106°]", "F1": "2 Ag at 2.08 and 2.18 Å and 1 Zn at 2.33 Å", "F2": "1 Zn at 2.00 Å and 3 Ag (1 at 2.21, 1 at 2.28 and 1 at 2.56 Å)", "F3": "2 Zn at 2.00 and 2.02 Å (136° apart) and 1 Ag at 2.31 Å", "F4": "1 Zn at 1.94 Å and 2 Ag at 2.10 and 2.59 Å", "F5": "1 Zn at 2.01 Å and 3 Ag (1 at 2.40, 1 at 2.48 and 1 at 2.51 Å)"}, "shortest_distances_of_other_pairs_Å": {"Ag–Zn": 3.28, "Ag–Ag": 3.43, "Zn–Zn": 3.72}, "lowest_mixture_of_other_formulas": [{"formula": "AgZnF3", "space_group": "R-3c", "share_of_atoms": 0.625, "formation_energy_eV_per_atom": -2.028, "structure_is_by_analogy": true}, {"formula": "AgF2", "space_group": "Pbca", "share_of_atoms": 0.375, "formation_energy_eV_per_atom": -1.328, "structure_is_from": "the Materials Project"}], "energy_above_that_mixture_meV_per_atom": 39}, "structure": {"cell": {"a": 11.862, "b": 5.494, "c": 7.433, "beta": 116.28}, "sites": [["Ag", "4a", 0, 0.0047, 0], ["Ag", "4a", 0.18, 0.4784, 0.8236], ["Zn", "4a", 0.3155, 0.0116, 0.1145], ["F", "4a", 0.1269, 0.1952, 0.4358], ["F", "4a", 0.1946, 0.2744, 0.0996], ["F", "4a", 0.2946, 0.131, 0.845], ["F", "4a", 0.3782, 0.3048, 0.5863], ["F", "4a", 0.4706, 0.2189, 0.2335]], "relaxed_in": "r²SCAN", "before_relaxation": {"source": "a calculated one from the Alexandria database", "space_group": "Cc", "cell": {"a": 12.146, "b": 5.587, "c": 7.575, "beta": 114.31}, "sites": [["Ag", "4a", 0, 0.0096, 0], ["Ag", "4a", 0.1814, 0.4801, 0.8301], ["Zn", "4a", 0.3169, 0.0171, 0.1168], ["F", "4a", 0.125, 0.1973, 0.4389], ["F", "4a", 0.1938, 0.2743, 0.1012], ["F", "4a", 0.2941, 0.1342, 0.8449], ["F", "4a", 0.3739, 0.2993, 0.5757], ["F", "4a", 0.4695, 0.2202, 0.2297]]}}, "notes_on_the_results": {"notes": ["Through its 5 F, Ag1 shares edges with 1 Ag and 1 Zn, and corners with 6 Ag (Ag–F–Ag 92 to 152°) and 3 Zn. Through its 6 F, Ag2 shares edges with 1 Ag and 2 Zn, and corners with 6 Ag (Ag–F–Ag 92 to 152°) and 3 Zn. Through its 6 F, Zn shares edges with 3 Ag, and corners with 6 Ag and 2 Zn (Zn–F–Zn 136°).", "The relaxed crystal is itself among the listed phases, one from Alexandria.", "The magnetic order is undecided, since the lowest states are too close to rank with confidence.", "The band gap is indirect, from a point near k = (0.85, 0.02, 0.14) to the zone-boundary point k = (0.5, 0.5, −0.5). Both edges of the gap belong to the minority spin. The least direct gap within one spin lies at a point near k = (0, 0.26, 0). Here k is in the reciprocal axes of the conventional cell.", "Without a U, the gap in r²SCAN of a compound with moments on an open d shell can be several times too narrow."]}, "run_times": {"relaxation_and_ground_state": ["The learned potential PET-MAD, first guess at the structure, which DFT may not use (16 atoms): 14 s on 4 vCPUs (Intel Xeon).", "r²SCAN single point, 2 runs (16 atoms): 19 s (100 k-points, light settings) and 24 s (45 k-points, spin-polarised) on 4 vCPUs (AMD EPYC).", "r²SCAN single point, 18 runs (spin-polarised): from 11 s (16 atoms, 100 k-points, light settings) to 1.9 min (32 atoms, 120 k-points) on 16 vCPUs (AMD EPYC), summing to 9.3 min.", "r²SCAN relaxation (16 atoms, 100 k-points, spin-polarised, 6 steps): 30 s on 16 vCPUs (AMD EPYC).", "r²SCAN single point with band energies, 3 runs (16 atoms, 240 k-points, spin-polarised): from 25 s (bands at 15 k-points) to 60 s (bands at 179 k-points) on 16 vCPUs (AMD EPYC), summing to 1.9 min.", "Together these used 3.2 vCPU-hours."]}}